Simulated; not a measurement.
{"formula": "HfAs2O7", "space_group": "P2_1/c", "property": "point defect", "of": {"defect": "interstitial Hf"}, "method": {"name": "r²SCAN supercell at one k-point, searched from several starting structures in PBEsol, corrected for its size, and set against HSE06's band edges", "program": "VASP 6.6.1, with our DFT code for the band edges and the permittivity, and pydefect 0.10.1 for the correction"}, "notes": ["Charges from +4 to −2 were calculated, in a supercell of 80 atoms whose images lie 10.2 Å apart. There, at one mean-value k-point, away from Γ, VASP relaxed 18 defect structures with PBEsol, and then, with r²SCAN, the best at each charge that the defect held. A relaxation stops, often at its first step in the second functional, once it is predicted to gain under 4 meV more in the first or 8 meV in the second, and that gain is counted. One that runs out of steps may have up to 50 meV left. The size correction (after Kumagai and Oba) uses a static permittivity of 8.0 to 8.5 by axis.", "Each charge's spin was chosen at a k-point that splits degenerate levels, and in PBEsol unless another came close there, so a higher one may be the true one. Only its likeliest places were calculated, so a lower one may have been missed. Only the nearest neighbours are listed, so longer bonds may be left out.", "The remaining notes are on the crystal's structure and ground state.", "The gap in r²SCAN is typically 20 to 30% too narrow, by our tests."], "caution": "Some of these results are doubtful; see the notes after them.", "values": {"stable_charges": null, "transition_levels": null, "formation_energy_with_fermi_level_at_valence_band_top_eV": null, "formation_energy_with_fermi_level_in_mid_gap_eV": null}, "structure": {"cell": {"a": 5.423, "b": 13.27, "c": 10.186, "beta": 121.48}, "sites": [["Hf", "4e", 0.1314, 0.1531, 0.345], ["As", "4e", 0.2828, 0.6865, 0.5653], ["As", "4e", 0.3901, 0.0204, 0.69], ["O", "4e", 0.0191, 0.6768, 0.3828], ["O", "4e", 0.1395, 0.5282, 0.2186], ["O", "4e", 0.1822, 0.7457, 0.1666], ["O", "4e", 0.2676, 0.1197, 0.5729], ["O", "4e", 0.3294, 0.5623, 0.6314], ["O", "4e", 0.4036, 0.2233, 0.9112], ["O", "4e", 0.4621, 0.0665, 0.3649]], "relaxed_in": "r²SCAN", "starting_structure": "a guess, made by putting other elements into another crystal's structure, and relaxing or resizing it with learned potentials"}, "ground_state": {"method": "r²SCAN", "program": "our DFT code", "energy_above_hull_meV_per_atom": 0, "magnetic_order": "none"}, "notes_on_the_results": {"notes": ["The band edges are HSE06's, by our DFT code, 6.2 eV apart. Aligned by the mean electrostatic potential, HSE06's valence-band top lies 0.82 eV below r²SCAN's, and its conduction-band bottom 0.47 eV above r²SCAN's, whose gap is 4.95 eV with the supercell's settings. These values leave out spin–orbit coupling, which hardly changes the ground state's gap. Unless it is said below, a deep level stays put while those edges move, so its depth changes by that edge's shift.", "The defect's levels aren't settled, since at a charge of −2 the whole cell rearranged. Started from the same rearrangement, the perfect supercell gains nothing that matters in PBEsol, so the rearrangement is the defect's own, and reaches too far for this cell.", "The study goes on without counting those runs of the defect, so none of the numbers below is settled. As the Fermi level rises through the gap, the defect's charge goes from +4 to +2, then +1, then −2. (+4/+2) lies 1.67 eV above the valence-band top and 4.57 eV below the conduction-band bottom. It takes more than one electron at once (negative U), and there the charge +3 lies 0.94 eV higher. (+2/+1) lies 3.70 eV above the valence-band top and 2.54 eV below the conduction-band bottom. (+1/−2) lies 4.22 eV above the valence-band top and 2.02 eV below the conduction-band bottom. It takes more than one electron at once (negative U), and there the charge 0 lies 0.82 eV higher and −1 lies 0.25 eV higher.", "At a charge of +4, it has 7 O at 2.12 to 2.35 Å. At a charge of +2, it has 3 O at 1.86 to 2.19 Å, and one As atom has moved 1.5 Å away from it. At a charge of +1, with one unpaired electron and 72% of the atoms' spin on one As and two O, it has 5 O at 1.88 to 2.25 Å, and one As atom has moved 1.8 Å away from it. At a charge of −2, it has 5 O at 1.95 to 2.28 Å, and one O atom has moved 1.9 Å off its site.", "Formation energy, not settled: 3.03 eV with the Fermi level in mid-gap (−6.56 eV at the valence-band top and 0.67 eV at the conduction-band bottom), under the conditions of growth that favour the defect most, with a chemical potential, counted from the element at 0 K, of −8.82 eV for Hf, in equilibrium with solid Hf₂O(AsO₄)₂ (structure by analogy) and solid As₂O₃ from the Materials Project. Under the conditions that favour it least, it costs 1.22 eV more. Where the energy is below zero, the defect would form until it had moved the Fermi level.", "At a charge of +1 the defect can capture a hole from the valence-band top, which frees 3.70 eV. Its luminescence isn't settled, since its levels aren't, so these numbers are only for information. The atoms then move, by 7.8 amu^½ Å in mass-weighted distance, and give 2.49 eV to phonons, so the emission peaks at 1.21 eV. Of that relaxation, 0.32 eV is the correction for the cell's size, mostly for the ions' polarisation beyond it. The motion and its forces are only those within the cell. By the forces that set off that motion, the phonons' mean energy is 45 meV, and so the Huang–Rhys factor is 55. That makes the band 0.79 eV wide at half its height in the cold, and 0.94 eV at 300 K. The two states' parabolas cross 0.15 eV up, which is the classical barrier to capture without light. Any error in HSE06's gap passes into these energies.", "At a charge of −2 at least one starting structure didn't settle, or rearranged the whole cell, and is left out. Where Hf has a partly filled d or f shell, its levels are less sure, since r²SCAN misplaces such a shell.", "These further numbers aren't settled. Another state at a charge of −2 isn't counted, since the whole cell rearranged. If it is counted, then by r²SCAN's own states, at +4, +3, +2, +1, 0, −1 and −2, (+1/−2) lies 2.44 eV below the conduction-band bottom."], "on_the_method": {"known_error": "This sort of defect wasn't checked systematically, but donors' levels deeper than 0.1 eV were 0.4 eV from measured ones on average, and anion vacancies' 0.6 eV; formation energies were 0.5 eV off for Schottky and Frenkel pairs, nearly all in halides, and a like calculation of neutral oxygen vacancies was 0.8 eV off."}}, "run_times": {"this_property": ["Our DFT code, r²SCAN single point (40 atoms, 24 k-points): 13 s on 16 vCPUs (AMD EPYC).", "Our DFT code, HSE06 single point (40 atoms, 12 k-points): 2.5 min on 32 vCPUs (AMD EPYC).", "Our DFT code, r²SCAN single point with band energies (40 atoms, 40 k-points, bands at 4 k-points): 18 s on 16 vCPUs (AMD EPYC).", "Our DFT code, r²SCAN DFPT Γ-point phonons, permittivity and Born charges with their ground state (40 atoms, 24 k-points, further k-points of its own for the field's response): 3.9 min on 16 vCPUs (AMD EPYC).", "pydefect, finite-size charge corrections, 26 runs: 2 to 5 s each on 4 vCPUs, summing to 67 s.", "Its runs, timed or not, include those on the perfect crystal, and any on an element, but not those behind its hull of competing phases."]}}